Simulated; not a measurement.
{"material": "A free film of anatase (I4₁/amd) TiO2 with (100) faces, 8 layers of cations thick, in a 2×1 cell, at its crystal's own lattice, with 4 × (HCl taken up) on each face of the cell", "series": ["A free film of anatase (I4₁/amd) TiO2 with (100) faces, 8 layers of cations thick, in a 2×1 cell, at its crystal's own lattice, with both faces ended alike. What changes is the ending."], "method": "Plane-wave PAW DFT in VASP 6.6.1, with static nuclei and a 600 eV cutoff, on a neutral periodic film of Ti32O64Cl8H8 with 14 Å of vacuum and a dipole correction. It was cut from the crystal's r²SCAN+rVV10 structure (indexed on a cell of 3.775, 3.775 and 9.530 Å at 90.0°, 90.0° and 90.0°), with a face of 7.549 × 9.530 Å at 90.0°. Energies are on a 2×1 k-mesh that is shifted off Γ. Levels are on a 2×2 one with Γ, which can miss a band's edge, and so are HSE06's energies, as differences from r²SCAN+rVV10's. One-shot HSE06 is HSE06's energy and levels on r²SCAN+rVV10's orbitals, without self-consistency. There is no vibrational energy, substrate or electrode. The learned potential PET-MAD, with an electrostatic term of ours, relaxed 1413 arrangements of a face on 2 cuts of the crystal, with the inside held, and then 64 whole films. With its steps, r²SCAN+rVV10 relaxed 4 structures, and this is the lowest that keeps the phase. The others ended +0.01, +0.03 and +0.03 eV from it. No larger cell was searched, and no other phase unless the film fell into it. Its cations were cut only as they can be in the face's smallest cell. Every atom was free, with no symmetry. The other functionals' values are single points on that structure and on its crystal's. By our own marks, a film keeps its phase if at most a twentieth of its middle layers' bonds break, as few are new, and as vectors they lie within 0.35 Å of the crystal's on average. A bond that moves by over 1.2 Å counts as broken.", "known_errors": ["We have no measured energy for this sort of ending.", "The crystals' ionisation energies in HSE06, one-shot or self-consistent, against 9 from photoemission on oxides and GaN: 7% off on average (our mark is 10%), and 3 are too large in size; the changes between them are 71% off (mark 50%), and 24 of 27 go the right way. This missed our marks.", "A search with twice the effort, from another seed, found a lower form, by over 0.02 J/m², in 3 of 34 films with an ending or moved ions that keep their phase. The largest gain was 0.09 J/m², or 8% of their mean surface energy.", "The records give the forms so found, but a film with no such start may have missed as much.", "With hydrogen on the faces, the levels depend on which of several nearly tied arrangements is lowest. In 33 of our first 94 watered films with several forms, those within 0.1 eV of each other differed by over 0.5 eV in the vacuum's step, and by up to 1.9 eV, or 30% of an ionisation energy.", "In PBEsol, Quantum ESPRESSO's energies for each area differ from VASP's by 1.1% on average, in 82 of our bare films.", "On average over the 83 of our bare TiO2 films that had both, one-shot HSE06 differs from self-consistent HSE06 by 1.2% in the energy for each area, -0.04 eV (-0.4%) in the ionisation energy and +0.40 eV (+10.1%) in the gap.", "All these functionals put the anatase, brookite and α-PbO₂-type crystals under rutile, but calorimetry has the first two 27 and 7 meV per cation over it (Ranade et al., 2002), so comparisons of TiO2's phases are biased against rutile."], "thickness_at_the_crystal's_density_nm": 1.51, "r²SCAN+rVV10_phase": "Of the 120 bonds that its middle has as cut, it has broken 0, and it has made 0 new. As vectors they lie 0.07 Å from the crystal's. The coordination there is 5.9. So it keeps its phase.", "energies": {"about": "The film's energy over that of its crystal and the gases, for the area of its two faces, so it's their mean. The cell takes up 8 HCl, as free molecules at 0 K.", "surface_energy_J_per_m2": {"r²SCAN+rVV10": -0.173, "r²SCAN": -0.204, "PBEsol": -0.229, "LDA": -0.318, "one-shot HSE06": -0.174}, "the_compound's_usual_phase": "rutile (P4₂/mnm)", "the_film's_energy_over_that_phase's_crystal_and_the_gases_meV_per_cation": {"r²SCAN+rVV10": -53.0, "r²SCAN": -99.8, "PBEsol": -127.6, "LDA": -125.1, "one-shot HSE06": -139.4}, "its_own_crystal's_part_of_that_meV_per_cation": {"r²SCAN+rVV10": -4.3, "r²SCAN": -42.5, "PBEsol": -63.4, "LDA": -35.8, "one-shot HSE06": -90.5}, "coverage": "5.56 × (HCl taken up) per nm²", "energy_of_the_change_from_the_bare_film_eV": {"for": "each (HCl taken up)", "r²SCAN+rVV10": -1.283, "r²SCAN": -1.108, "PBEsol": -1.034, "LDA": -1.375, "one-shot HSE06": -0.968, "methods_agree_on_the_sign": "yes"}}, "r²SCAN+rVV10_stress": {"about": "The film's stress beyond its crystal's, as the mean of its two faces. It's positive where a face would shrink, and x is along the cell's first axis.", "surface_stress_N_per_m": {"xx": 0.4, "yy": 0.15, "xy": 0.03}}, "levels_eV": {"the_top's_vacuum_over_the_bottom's": {"r²SCAN+rVV10": -0.01, "r²SCAN": -0.01, "PBEsol": -0.01, "LDA": -0.01}, "about_the_edges": "Against the vacuum beside each face. The film's own edges are its last filled and first empty levels, wherever in the film they lie. The crystal's edges are those of the bulk, placed by the mean potential at the middle layers' cations, so they leave out surface states and confinement.", "the_film's_own_edges": {"r²SCAN+rVV10": {"top": {"ionisation_energy": 7.89, "electron_affinity": 5.67}, "bottom": {"ionisation_energy": 7.9, "electron_affinity": 5.68}, "gap": 2.22}, "one-shot HSE06": {"top": {"ionisation_energy": 8.51, "electron_affinity": 4.87}, "bottom": {"ionisation_energy": 8.52, "electron_affinity": 4.88}, "gap": 3.64}}, "the_crystal's_edges": {"r²SCAN+rVV10": {"top": {"ionisation_energy": 8.46, "electron_affinity": 5.91}, "bottom": {"ionisation_energy": 8.47, "electron_affinity": 5.93}, "gap": 2.55}, "one-shot HSE06": {"top": {"ionisation_energy": 9.16, "electron_affinity": 5.1}, "bottom": {"ionisation_energy": 9.17, "electron_affinity": 5.11}, "gap": 4.06}}, "change_in_the_crystal's_ionisation_energy_from_the_bare_film_as_the_faces'_mean": {"r²SCAN+rVV10": 1.06, "one-shot HSE06": 1.06, "methods_agree_on_the_sign": "yes"}}, "r²SCAN+rVV10_structure": {"about": "Coordinations are Hoppe's effective ones, with their weighted bond lengths. An anion's charge is Bader's, with its hydrogens'. A face's anions are those down to 1.2 Å under its outer layer of cations.", "space_group_within_0.05_A": "P-1", "its_cut_leaves_two_like_faces": true, "the_crystal": {"coordination": 6.0, "bond_A": 1.945, "bader_charge_e": 2.36, "anions": ["8 O on 3 cations at 1.95 Å, -1.18 e"]}, "layers_of_cations_from_the_top": {"coordination": [5.6, 5.8, 5.9, 5.9, 5.9, 5.9, 5.8, 5.6], "bond_A": [2.013, 1.947, 1.947, 1.944, 1.944, 1.947, 1.947, 2.013], "bader_charge_e": [2.31, 2.35, 2.36, 2.36, 2.36, 2.36, 2.35, 2.31]}, "spacings_between_them_A": [1.995, 1.818, 1.943, 1.845, 1.943, 1.818, 1.995], "their_changes_from_the_crystal's_percent": [5.7, -3.7, 3.0, -2.2, 3.0, -3.7, 5.7], "each_face's_anions_and_any_foreign_ones_inside": {"top": ["3 Cl on 1 cation at 2.27 Å, -0.57 e", "1 Cl on 2 cations at 2.48 Å, -0.65 e", "1 O on 2 cations at 1.82 Å, -1.03 e", "4 O on 3 cations at 1.96 Å, -1.17 e", "2 OH on 2 cations at 1.99 Å, -0.60 e", "1 OH2 on 1 cation at 2.14 Å, +0.05 e"], "bottom": ["3 Cl on 1 cation at 2.27 Å, -0.57 e", "1 Cl on 2 cations at 2.48 Å, -0.65 e", "1 O on 2 cations at 1.82 Å, -1.03 e", "4 O on 3 cations at 1.96 Å, -1.17 e", "2 OH on 2 cations at 1.99 Å, -0.60 e", "1 OH2 on 1 cation at 2.14 Å, +0.05 e"]}, "cell_A": [[7.549, 0.0, 0.0], [0.0, 9.53, 0.0], [0.0, 0.0, 32.1]], "fractional_positions": {"H": "0.3824 0.7090 0.7827; 0.5776 0.6565 0.7817; 0.7381 0.2276 0.7284; 0.2613 0.2261 0.7280; 0.2406 0.5241 0.2720; 0.7643 0.5228 0.2716; 0.9249 0.0938 0.2183; 0.1198 0.0403 0.2173", "Cl": "0.0125 0.7729 0.7825; 0.7417 0.4666 0.7781; 0.2570 0.4607 0.7774; 0.4987 0.9897 0.7214; 0.0034 0.7607 0.2787; 0.2450 0.2896 0.2226; 0.7603 0.2836 0.2219; 0.4893 0.9773 0.2176", "O": "0.4990 0.7311 0.7716; 0.7523 0.7078 0.7097; 0.2506 0.7072 0.7085; 0.0008 0.9541 0.7063; 0.0013 0.5377 0.7058; 0.7486 0.2903 0.7050; 0.2539 0.2889 0.7045; 0.5015 0.5414 0.7023; 0.5024 0.7976 0.6494; 0.0006 0.7865 0.6482; 0.7500 0.0396 0.6479; 0.2515 0.0392 0.6476; 0.7556 0.4533 0.6475; 0.2469 0.4526 0.6474; 0.0006 0.2044 0.6456; 0.5010 0.2066 0.6436; 0.2522 0.7078 0.5896; 0.7502 0.7076 0.5894; 0.5012 0.5420 0.5892; 0.0003 0.9555 0.5888; 0.0012 0.5415 0.5880; 0.5011 0.9573 0.5879; 0.7519 0.2914 0.5875; 0.2499 0.2913 0.5873; 0.2535 0.4584 0.5297; 0.7490 0.4583 0.5297; 0.2508 0.0413 0.5297; 0.0015 0.7919 0.5297; 0.5011 0.7910 0.5296; 0.7509 0.0413 0.5296; 0.0009 0.2072 0.5294; 0.5010 0.2072 0.5286; 0.0011 0.5440 0.4714; 0.5012 0.5440 0.4707; 0.7511 0.7099 0.4705; 0.0009 0.9603 0.4704; 0.2512 0.7099 0.4704; 0.2485 0.2928 0.4704; 0.7532 0.2929 0.4704; 0.5006 0.9594 0.4704; 0.2523 0.4597 0.4127; 0.7499 0.4597 0.4126; 0.0009 0.7937 0.4121; 0.5008 0.2095 0.4121; 0.5017 0.7955 0.4113; 0.0008 0.2091 0.4109; 0.7517 0.0434 0.4106; 0.2498 0.0432 0.4104; 0.0010 0.5441 0.3564; 0.5014 0.5462 0.3544; 0.2551 0.2980 0.3527; 0.2506 0.7114 0.3526; 0.7464 0.2974 0.3525; 0.7520 0.7111 0.3522; 0.5013 0.9642 0.3518; 0.9996 0.9531 0.3506; 0.0004 0.2090 0.2977; 0.2478 0.4615 0.2955; 0.7535 0.4602 0.2950; 0.5007 0.2128 0.2942; 0.5011 0.7964 0.2937; 0.2513 0.0433 0.2916; 0.7496 0.0427 0.2904; 0.0030 0.0189 0.2284", "Ti": "0.0017 0.7644 0.7124; 0.2442 0.4983 0.7076; 0.7594 0.4995 0.7074; 0.5012 0.7371 0.7049; 0.0006 0.9938 0.6509; 0.7532 0.2461 0.6446; 0.2480 0.2456 0.6444; 0.5008 0.0029 0.6437; 0.0012 0.7514 0.5913; 0.2500 0.4995 0.5895; 0.7526 0.4996 0.5894; 0.5012 0.7485 0.5871; 0.0009 0.9987 0.5314; 0.7515 0.2493 0.5282; 0.2504 0.2493 0.5281; 0.5008 0.0000 0.5274; 0.0011 0.7513 0.4727; 0.2516 0.5020 0.4720; 0.7506 0.5020 0.4719; 0.5011 0.7525 0.4686; 0.0007 0.0026 0.4129; 0.7494 0.2515 0.4107; 0.2521 0.2516 0.4106; 0.5007 0.9996 0.4087; 0.0012 0.7477 0.3563; 0.2540 0.5050 0.3556; 0.7488 0.5046 0.3554; 0.5014 0.7568 0.3491; 0.0007 0.0133 0.2952; 0.7425 0.2510 0.2927; 0.2577 0.2522 0.2924; 0.5002 0.9861 0.2876"}}, "run_times": ["a crystal's r²SCAN+rVV10 relaxation in VASP, with steps from PET-MAD, 2 runs (6 atoms): 218 to 370 s each on 8 vCPUs (AMD EPYC, Intel Xeon).", "a search of the faces with the learned potential PET-MAD, 6 runs (48 to 112 atoms): 170 to 1,004 s each on 16 vCPUs (AMD EPYC, Intel Xeon).", "a film's r²SCAN+rVV10 relaxation in VASP, with steps from PET-MAD (48 atoms): 878 s on 16 vCPUs (AMD EPYC).", "a film's r²SCAN+rVV10 relaxation in VASP, with steps from PET-MAD, 4 runs (112 atoms): 1,217 to 2,304 s each on 32 vCPUs (AMD EPYC, Intel Xeon).", "relaxations with the learned potential PET-MAD, 2 runs (112 atoms): 24 to 28 s each on 8 vCPUs (AMD EPYC, Intel Xeon).", "a film's single points in VASP, in r²SCAN+rVV10, r²SCAN, PBEsol and the LDA, with Bader's charges by critic2 (112 atoms): 3,378 s on 32 vCPUs (AMD EPYC).", "a film's one-shot HSE06 single point in VASP, after one in r²SCAN+rVV10 (112 atoms): 6,053 s on 32 vCPUs (AMD EPYC).", "a crystal's single points in VASP, in r²SCAN+rVV10, r²SCAN, PBEsol and the LDA, with Bader's charges by critic2, 4 runs (6 to 12 atoms): 139 to 361 s each on 8 vCPUs (AMD EPYC).", "a crystal's one-shot HSE06 single point in VASP, after one in r²SCAN+rVV10 (12 atoms): 344 s on 16 vCPUs (AMD EPYC).", "a crystal's one-shot HSE06 single point in VASP, after one in r²SCAN+rVV10, 3 runs (6 atoms): 133 to 351 s each on 8 vCPUs (AMD EPYC).", "a film's single points in VASP, in r²SCAN+rVV10, r²SCAN, PBEsol and the LDA, with Bader's charges by critic2 (48 atoms): 1,056 s on 16 vCPUs (AMD EPYC).", "a film's one-shot HSE06 single point in VASP, after one in r²SCAN+rVV10 (48 atoms): 1,343 s on 16 vCPUs (Intel Xeon).", "a molecule's r²SCAN+rVV10 relaxation in VASP, and its single points in the other functionals (2 atoms): 239 s on 16 vCPUs (AMD EPYC)."]}